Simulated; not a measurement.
{"formula": "TiV3O8", "space_group": "Cc", "property": "magnetic ground state among collinear orders", "method": {"name": "r²SCAN+U (U = 1.4 eV on Ti and 1 eV on V)", "program": "dft", "known_error": "On oxides and halides with a U in our tests, it told rightly whether a magnet has a net moment or is an antiferromagnet in 158 of 184, missed measured ordered moments by 0.3 μB on average, and gave an order to 10 of 11 that really have none. Its competing phases and elements may have used one too. Put on one zero, their energies agreed within 0.13 meV per atom in nine of ten, but about one magnetic run in fifty ended in another state."}, "notes": ["The moments are spins alone, and a site's is that within a sphere whose radius is about 0.4 of its atom's shortest bond.", "A label such as V1 counts that element's sites, in the structure's order.", "A U can give moments to a compound with one d electron that really has none, as it does the metal SrVO₃, and VO₂, whose ions really pair."], "caution": "Some of these results are doubtful; see the notes after them.", "structure": {"cell": {"a": 14.854, "b": 3.713, "c": 12.198, "beta": 124.21}, "sites": [["Ti", "4a", 0, 0.2423, 0], ["V", "4a", 0.0187, 0.3023, 0.3102], ["V", "4a", 0.2085, 0.2002, 0.2955], ["V", "4a", 0.2268, 0.2585, 0.6087], ["O", "4a", 0.0098, 0.2451, 0.8318], ["O", "4a", 0.0329, 0.2577, 0.486], ["O", "4a", 0.0462, 0.2439, 0.1798], ["O", "4a", 0.1757, 0.2505, 0.4225], ["O", "4a", 0.1894, 0.2417, 0.1141], ["O", "4a", 0.2104, 0.2595, 0.7624], ["O", "4a", 0.3602, 0.2538, 0.6851], ["O", "4a", 0.36, 0.2524, 0.4169]], "relaxed_in": "r²SCAN+U (U = 1.4 eV on Ti and 1 eV on V)", "starting_structure": "a calculated one from the Alexandria database"}, "values": {"magnetic_order": "ferromagnetic", "kind_of_order_is_decided_in_this_method": false, "net_moment_μB_per_formula_unit": 3.0, "magnetisation_T": 0.25, "site_moments_μB": {"Ti": 0.04, "V1": 0.74, "V2": 0.8, "V3": 0.75, "O1": -0.08, "O4": -0.04, "O6": -0.07, "O7": -0.11}, "list_of_orders": [{"order": "parallel spins", "energy_meV_per_magnetic_atom": 0}, {"order": "spins opposed in none of the V1–V2 pairs at 2.95 Å, all of the V2–V3 pairs at 2.98 Å, none of the V1–V3 pairs at 3.59 Å, none of the V2–V3 pairs at 3.68 Å and none of the V1–V1 pairs at 3.71 Å", "energy_meV_per_magnetic_atom": 1.3}, {"order": "spins opposed in all of the V1–V2 pairs at 2.95 Å, none of the V2–V3 pairs at 2.98 Å, none of the V1–V3 pairs at 3.59 Å, none of the V2–V3 pairs at 3.68 Å and none of the V1–V1 pairs at 3.71 Å", "energy_meV_per_magnetic_atom": 7.4}, {"order": "spins opposed in none of the V1–V2 pairs at 2.95 Å, half of the V2–V3 pairs at 2.98 Å, all of the V1–V3 pairs at 3.59 Å, all of the V2–V3 pairs at 3.68 Å and all of the V1–V1 pairs at 3.71 Å", "energy_meV_per_magnetic_atom": 26}]}, "ground_state": {"method": "r²SCAN+U", "program": "dft", "energy_above_hull_meV_per_atom": 18}, "notes_on_the_results": {"notes": ["By their coarse meshes of k-points, the list's energies can be several meV off.", "The magnetic order is undecided, since the lowest states are too close to rank with confidence. One of them has opposed spins and no net moment, and the values are for another. The pairs that O bridges at over 140° are V–O–V at 3.59 to 3.71 Å (144 to 167°).", "This is the lowest state found from 21 collinear starts. The list's distances and energies, per V, are from rougher runs with fewer k-points, on the structure relaxed from parallel spins. With the two compared states relaxed and with the full k-points, the best other state lies 0.9 meV per V higher. The gap depends on the order: in r²SCAN+U and on the same k-points, another state, with opposed spins and no net moment, has a gap that is 0.25 eV wider. The list leaves out further states, from +7.8 up.", "The electrons with a U may settle in several states, and this is the lowest that a search found in this cell."]}}